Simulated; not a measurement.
{"material": "amorphous SiO₂/largely crystalline HfO₂ with an oxide layer of 75% Dy and 25% Sr", "family": "dipole layers between amorphous silica and largely crystalline hafnia", "design": {"dopant": "Dy", "codopant": "Sr", "share": 25}, "added_cations_1e14_per_cm2": {"Dy": 5.44, "Sr": 1.81}, "method": "Learned potentials made this structure. NEP89 quenched the two films, and PET-MAD relaxed them, and then, with every mass set to 25 u, melted the middle of the stack at 5000 K, held it at 3200 K for 4.5 ps, cooled it to 1400 K in 9 ps and then to 100 K, and relaxed it. r²SCAN in our DFT code at 500 eV (PAW, Γ point, dipole correction) then relaxed it for up to 12 steps, towards 0.12 eV/Å. Atoms tagged 0 stayed where the potentials put them, and those tagged 2 moved as one body. The undoped stacks' and crystalline oxides' values were calculated beforehand in our DFT code, with the same PAW files. A threshold shift is the vacuum step of a blank, which is the same stack with a layer of HfO₂, less this stack's. The learned potential is poor for open 4f shells, so it melted Y in place of Dy, and only the DFT relaxation tells the two apart. There Dy is trivalent, with its 4f electrons held in the core, so their levels are left out of the gap.", "check_against_measurements": "This method missed its check: for six elements, differences between mean shifts were 0.32 V off, where 0.25 was allowed and predicting no change gives 0.44. That supports a large change's direction, and not its size. The other quantities are unchecked. Measured with Dy alone, in other stacks: about −0.25 V from a 1 nm cap, of which an unknown share reached the interface (Van Elshocht et al., Journal of Vacuum Science and Technology B 27, 209, 2009). Measured with Sr alone, in other stacks: the most negative of five caps of unknown dose (Kirsch et al., Applied Physics Letters, 2008), whose shifts were 0.25 to 0.6 V in size (Sivasubramani et al., VLSI Symposium 2007).", "limits": "There is no silicon channel, gate metal or fixed charge, and the layer was put at the interface by hand. The potentials have no explicit long-range electrostatics. PET-MAD's energies favour large dipoles more than r²SCAN's do, so it probably exaggerates differences between layers. The slab's free faces can set its gap. The melt's height is fixed by an assumed volume for each oxide, which the added thickness mostly repeats.", "note": "This is one small glass. Its step scatters from glass to glass by 0.6 to 1.2 V, depending on the layer, so only the mean of many is a prediction. A state's shares are as our DFT code divides it among the atoms, and another division would give other shares.", "caution": "Some of these results are doubtful; see the notes after them.", "zero_of_the_shifts": "The blank only adds HfO₂ to HfO₂, which should shift nothing, yet its vacuum step lies 0.26 ± 0.05 V from that of the stack with no layer, for an unknown cause. So the zero of these shifts is unsure by about that much, and those from the blank were mostly more negative than the measured ones.", "threshold_shift_of_all_cells_V": {"mean": -0.654, "standard_error": 0.077, "cells": 128, "mean_from_the_stack_with_no_layer": -0.39}, "r2SCAN": {"vacuum_step_hafnia_less_silica_eV": -1.097, "slab_gap_eV": 3.736, "highest_filled_state_shares": {"O": 0.95, "Si": 0.04, "Hf": 0.0, "Dy": 0.0, "Sr": 0.01}, "lowest_empty_state_shares": {"O": 0.43, "Si": 0.0, "Hf": 0.56, "Dy": 0.01, "Sr": 0.0}, "threshold_shift_V": -0.764, "largest_force_left_eV_per_angstrom": 0.114, "dopants": {"Dy": {"effective_coordination_number": 4.89, "oxygen_bond_angstrom": 2.249, "share_of_its_oxygens_on_Si": 0.43, "share_of_its_oxygens_on_Hf": 0.65}, "Sr": {"effective_coordination_number": 5.17, "oxygen_bond_angstrom": 2.516, "share_of_its_oxygens_on_Si": 0.77, "share_of_its_oxygens_on_Hf": 0.38}}, "Si_O_Si_bridges": 41, "oxygens_on_one_Si": 14, "O_O_bonds": 0}, "structure_from_the_learned_potentials": {"cell_angstrom": [10.5, 10.5, 29.0], "elements": "O O O O Si O Si O O O O O Si O O Si Si Si O Si Si O O O Si O Si O O Si O O O Si O O O O O Si Si O O Si O O O O O Si Si O O O O O O Si Si O Si O O O Si Si O O Si O O Si O Hf Hf O O O O O O O O O O O O Hf O O Hf Hf O O O Hf Hf O O Hf O Hf Hf O Hf Hf Hf Hf O O Hf O Hf O O O O O O O O O O Hf O O O O Hf Hf Hf Hf O O O O Hf O Hf O O Hf O O O Dy O O Sr O O O O O Dy Dy Dy O O Dy Dy Sr O", "tags": "0100111100100001010001101111000100100000111011001000101111110001101011012121122222111221122212221112111211211122221211112111212221121222222121111111111111111111111", "positions_angstrom": [[7.958, 3.794, 7.548], [6.099, 8.558, 9.974], [5.118, 6.359, 5.248], [9.864, 5.05, 5.997], [2.858, 9.693, 9.45], [0.746, 2.86, 9.659], [6.128, 4.526, 11.034], [4.202, 8.553, 13.047], [9.252, 0.925, 7.699], [0.346, 1.408, 5.566], [5.552, 6.04, 10.77], [6.62, 9.999, 7.562], [1.799, 3.466, 8.51], [5.679, 4.941, 7.337], [5.818, 0.955, 5.389], [0.208, 6.875, 12.027], [1.825, 1.175, 6.244], [2.775, 8.466, 12.344], [1.164, 7.209, 6.455], [4.845, 2.131, 5.94], [5.746, 4.946, 5.704], [6.244, 3.651, 9.619], [6.879, 3.138, 14.031], [1.703, 10.051, 6.25], [0.955, 1.434, 10.401], [1.843, 9.54, 13.234], [8.014, 0.855, 11.666], [7.933, 6.764, 9.868], [5.318, 7.782, 7.578], [0.31, 5.913, 7.029], [3.46, 8.271, 5.903], [10.406, 5.35, 12.222], [8.858, 8.914, 8.728], [5.643, 9.071, 8.511], [2.933, 8.87, 10.796], [2.117, 8.838, 8.328], [7.311, 4.863, 5.239], [4.976, 3.59, 5.188], [1.847, 2.175, 7.532], [2.095, 8.552, 6.73], [9.29, 7.443, 9.318], [9.769, 7.671, 13.209], [7.866, 0.617, 10.03], [9.296, 1.217, 6.07], [7.468, 3.867, 16.437], [3.223, 3.661, 9.162], [4.357, 10.012, 8.829], [9.771, 6.56, 8.054], [6.414, 1.116, 12.153], [6.4, 3.652, 8.021], [5.002, 7.804, 5.978], [8.697, 2.614, 5.494], [10.356, 7.509, 10.548], [8.28, 0.032, 5.52], [10.39, 0.281, 9.935], [3.53, 9.919, 15.468], [1.788, 7.173, 12.363], [9.062, 0.028, 9.048], [5.839, 2.393, 13.061], [7.148, 7.695, 12.264], [6.719, 10.214, 5.925], [3.318, 1.574, 5.666], [5.481, 2.404, 7.45], [1.11, 1.518, 11.976], [2.075, 9.402, 14.848], [8.514, 4.124, 6.052], [2.356, 0.693, 9.798], [6.064, 8.851, 5.3], [6.677, 7.24, 10.763], [8.71, 10.152, 12.456], [1.253, 4.799, 7.761], [8.154, 7.658, 13.555], [6.269, 2.401, 21.989], [3.72, 9.278, 19.714], [7.734, 2.399, 23.381], [2.809, 4.088, 19.369], [5.43, 3.95, 20.246], [1.016, 5.902, 21.992], [1.017, 9.406, 21.988], [1.019, 2.405, 21.998], [8.992, 9.415, 21.791], [3.78, 7.655, 23.747], [4.807, 9.315, 17.924], [10.133, 3.956, 14.965], [6.327, 2.327, 18.572], [6.586, 4.147, 23.811], [3.744, 9.416, 21.792], [6.072, 0.359, 18.139], [4.888, 1.693, 14.176], [3.779, 4.153, 23.758], [5.156, 7.65, 22.282], [7.739, 5.898, 23.38], [10.13, 8.659, 17.328], [1.342, 7.654, 23.8], [8.995, 2.402, 21.799], [5.15, 0.652, 22.281], [9.408, 3.085, 16.554], [5.074, 4.58, 15.878], [2.078, 7.885, 15.452], [10.4, 0.655, 22.283], [2.315, 9.371, 18.055], [3.756, 8.011, 16.706], [0.514, 8.807, 19.052], [6.592, 7.65, 23.807], [9.839, 5.594, 19.243], [5.827, 2.782, 15.919], [7.739, 9.403, 23.377], [0.518, 2.176, 19.37], [0.1, 0.271, 19.907], [9.799, 4.938, 17.435], [2.489, 5.902, 23.377], [6.266, 9.401, 21.992], [2.487, 2.403, 23.386], [9.026, 4.154, 23.754], [2.453, 1.382, 19.244], [1.335, 0.652, 23.81], [5.31, 7.589, 15.575], [8.982, 2.482, 18.764], [1.111, 6.462, 18.673], [2.218, 8.022, 20.215], [9.026, 0.651, 23.756], [5.1, 7.83, 20.163], [0.099, 4.044, 20.214], [2.822, 6.06, 19.624], [6.583, 0.652, 23.806], [7.725, 8.833, 14.61], [3.777, 0.655, 23.754], [1.338, 4.156, 23.812], [10.404, 7.654, 22.279], [4.129, 2.611, 19.378], [7.484, 3.247, 19.907], [10.403, 4.151, 22.286], [0.988, 10.456, 15.39], [8.993, 5.904, 21.795], [9.031, 7.656, 23.748], [3.746, 5.899, 21.795], [2.488, 9.406, 23.376], [3.744, 2.407, 21.8], [5.151, 4.148, 22.286], [7.604, 9.714, 18.464], [6.268, 5.898, 21.995], [6.588, 5.902, 15.951], [9.596, 7.584, 19.934], [7.293, 6.862, 17.465], [7.939, 6.236, 14.406], [10.313, 0.738, 13.483], [7.853, 5.106, 19.54], [4.931, 0.556, 20.017], [4.476, 1.934, 9.931], [4.28, 1.998, 17.304], [7.514, 4.729, 11.702], [8.895, 2.117, 12.179], [0.709, 2.259, 17.403], [9.165, 1.313, 15.51], [7.25, 7.655, 19.378], [2.389, 0.902, 17.026], [8.923, 4.1, 13.119], [3.802, 6.599, 18.031], [6.469, 0.523, 16.187], [5.521, 9.692, 14.336], [8.626, 9.909, 16.388], [0.145, 6.319, 15.737], [5.201, 3.438, 11.926]]}, "structure_after_r2SCAN": {"cell_angstrom": [10.5, 10.5, 29.0], "elements": "O O O O Si O Si O O O O O Si O O Si Si Si O Si Si O O O Si O Si O O Si O O O Si O O O O O Si Si O O Si O O O O O Si Si O O O O O O Si Si O Si O O O Si Si O O Si O O Si O Hf Hf O O O O O O O O O O O O Hf O O Hf Hf O O O Hf Hf O O Hf O Hf Hf O Hf Hf Hf Hf O O Hf O Hf O O O O O O O O O O Hf O O O O Hf Hf Hf Hf O O O O Hf O Hf O O Hf O O O Dy O O Sr O O O O O Dy Dy Dy O O Dy Dy Sr O", "tags": "0100111100100001010001101111000100100000111011001000101111110001101011012121122222111221122212221112111211211122221211112111212221121222222121111111111111111111111", "positions_angstrom": [[7.958, 3.794, 7.548], [6.101, 8.55, 9.973], [5.118, 6.359, 5.248], [9.864, 5.05, 5.997], [2.868, 9.675, 9.444], [0.753, 2.84, 9.651], [6.092, 4.514, 11.022], [4.257, 8.319, 12.916], [9.252, 0.925, 7.699], [0.346, 1.408, 5.566], [5.512, 6.02, 10.721], [6.62, 9.999, 7.562], [1.799, 3.466, 8.51], [5.679, 4.941, 7.337], [5.818, 0.955, 5.389], [0.24, 6.776, 11.909], [1.825, 1.175, 6.244], [2.834, 8.278, 12.217], [1.164, 7.209, 6.455], [4.845, 2.131, 5.94], [5.746, 4.946, 5.704], [6.246, 3.636, 9.614], [6.921, 3.016, 13.92], [1.703, 10.051, 6.25], [0.944, 1.419, 10.405], [1.892, 9.378, 13.048], [7.927, 0.777, 11.581], [7.917, 6.745, 9.833], [5.318, 7.782, 7.578], [0.31, 5.913, 7.029], [3.46, 8.271, 5.903], [10.387, 5.259, 12.057], [8.858, 8.914, 8.728], [5.643, 9.071, 8.511], [3.009, 8.743, 10.7], [2.117, 8.838, 8.328], [7.311, 4.863, 5.239], [4.976, 3.59, 5.188], [1.847, 2.175, 7.532], [2.095, 8.552, 6.73], [9.27, 7.439, 9.298], [9.83, 7.58, 13.101], [7.807, 0.582, 9.946], [9.296, 1.217, 6.07], [7.567, 3.738, 16.247], [3.227, 3.659, 9.148], [4.357, 10.012, 8.829], [9.771, 6.56, 8.054], [6.334, 1.062, 12.043], [6.4, 3.652, 8.021], [5.002, 7.804, 5.978], [8.697, 2.614, 5.494], [10.368, 7.505, 10.489], [8.28, 0.032, 5.52], [10.368, 0.275, 9.937], [3.558, 9.724, 15.254], [1.834, 6.996, 12.214], [9.052, 0.02, 9.031], [5.804, 2.331, 13.0], [7.14, 7.609, 12.245], [6.719, 10.214, 5.925], [3.318, 1.574, 5.666], [5.481, 2.404, 7.45], [1.087, 1.504, 11.98], [2.097, 9.209, 14.653], [8.514, 4.124, 6.052], [2.349, 0.654, 9.837], [6.064, 8.851, 5.3], [6.655, 7.202, 10.733], [8.586, 10.047, 12.357], [1.253, 4.799, 7.761], [8.222, 7.497, 13.472], [6.259, 2.156, 21.699], [3.75, 9.054, 19.438], [7.724, 2.154, 23.092], [2.767, 3.842, 19.138], [5.448, 3.693, 19.948], [1.006, 5.656, 21.702], [1.006, 9.161, 21.699], [1.008, 2.159, 21.709], [8.982, 9.169, 21.501], [3.77, 7.41, 23.458], [4.841, 9.104, 17.657], [10.231, 3.742, 14.745], [6.382, 2.149, 18.165], [6.576, 3.902, 23.521], [3.733, 9.17, 21.502], [6.102, 0.134, 17.9], [4.859, 1.654, 14.119], [3.768, 3.908, 23.469], [5.146, 7.404, 21.992], [7.728, 5.653, 23.091], [10.168, 8.398, 17.113], [1.331, 7.409, 23.511], [8.984, 2.157, 21.51], [5.14, 0.406, 21.991], [9.482, 2.894, 16.329], [5.138, 4.421, 15.832], [2.128, 7.676, 15.21], [10.39, 0.409, 21.994], [2.354, 9.131, 17.8], [3.814, 7.79, 16.446], [0.58, 8.569, 18.809], [6.581, 7.404, 23.517], [9.87, 5.388, 18.988], [5.876, 2.628, 15.844], [7.728, 9.158, 23.088], [0.553, 1.948, 19.126], [0.113, 0.029, 19.612], [9.844, 4.753, 17.189], [2.478, 5.656, 23.088], [6.255, 9.156, 21.702], [2.477, 2.158, 23.096], [9.016, 3.908, 23.465], [2.473, 1.109, 19.011], [1.324, 0.406, 23.52], [5.407, 7.4, 15.361], [9.015, 2.221, 18.486], [1.149, 6.234, 18.413], [2.273, 7.775, 19.956], [9.015, 0.406, 23.466], [5.128, 7.6, 19.884], [0.083, 3.812, 19.932], [2.857, 5.833, 19.35], [6.573, 0.406, 23.517], [7.815, 8.651, 14.544], [3.766, 0.409, 23.465], [1.328, 3.91, 23.523], [10.393, 7.409, 21.989], [4.103, 2.39, 19.117], [7.504, 3.021, 19.588], [10.392, 3.906, 21.997], [0.981, 10.22, 15.22], [8.983, 5.659, 21.505], [9.02, 7.41, 23.458], [3.736, 5.654, 21.505], [2.477, 9.161, 23.086], [3.733, 2.161, 21.51], [5.14, 3.903, 21.996], [7.637, 9.522, 18.288], [6.257, 5.652, 21.706], [6.688, 5.697, 15.825], [9.671, 7.365, 19.735], [7.343, 6.698, 17.328], [8.066, 6.061, 14.289], [10.261, 0.566, 13.365], [7.889, 4.861, 19.271], [4.972, 0.349, 19.753], [4.475, 1.916, 9.903], [4.258, 1.806, 17.092], [7.469, 4.749, 11.693], [8.861, 2.005, 12.05], [0.771, 2.064, 17.168], [9.179, 1.127, 15.319], [7.33, 7.504, 19.231], [2.422, 0.68, 16.795], [8.954, 3.969, 12.972], [3.83, 6.376, 17.761], [6.504, 0.283, 15.968], [5.627, 9.442, 14.184], [8.694, 9.727, 16.255], [0.238, 6.099, 15.489], [5.171, 3.417, 11.896]]}, "notes_on_the_results": {"known_limit": "Where our DFT code holds a lanthanide's 4f shell in the core, it uses pslibrary's PAW files with an added f projector. That projector was set by agreement with VASP, so a repeat in VASP isn't wholly independent. "}, "run_times": ["melt and quench of 2 cells with the learned potential PET-MAD, 64 runs (163 atoms): 3,008 to 5,317 s each on 4 vCPUs (AMD EPYC, Intel Xeon).", "r²SCAN relaxation in our DFT code, 128 runs (163 atoms): 132 to 800 s each on 16 vCPUs (AMD EPYC, Intel Xeon).", "HSE06 single point in our DFT code, 4 runs (163 atoms): 485 to 1,202 s each on 16 vCPUs (AMD EPYC, Intel Xeon)."]}